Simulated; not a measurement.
{"formula": "Ca4Sb2S", "space_group": "I-42d", "property": "spin–orbit splittings at the band edges", "method": {"name": "r²SCAN with spin–orbit coupling", "program": "dft", "known_error": "In our tests on 11 semiconductors with no atom heavier than tellurium, r²SCAN's split-off energies were typically 5% under the measured ones (in Carrier and Wei, arXiv:cond-mat/0403409), while its gaps are usually too narrow, and its spin splittings have had only one test against measurement (Sakano et al., arXiv:1205.3005)."}, "notes": ["The bands, and so the gap, were made self-consistent with spin–orbit coupling, with no atom moved.", "The remaining notes are on the crystal's structure and ground state.", "The gap in r²SCAN+rVV10 is typically 20 to 30% too narrow, by our tests.", "With spin–orbit coupling a gap in r²SCAN+rVV10 is usually too narrow, so it needn't be nearer the real one than the gap without."], "caution": "Some of these results are doubtful; see the notes after them.", "values": {"r²SCAN_gap_without_the_coupling_eV": 1.5, "r²SCAN_gap_with_the_coupling_eV": 1.34, "valence_top_at": "Γ", "conduction_bottom_at": "Γ", "valence_spin_splitting_meV": 0, "valence_spin_splitting_coefficient_α_eV_Å": "under 0.05", "conduction_spin_splitting_meV": 0, "conduction_spin_splitting_coefficient_α_eV_Å": "under 0.05"}, "structure": {"cell": {"a": 9.103, "c": 9.419}, "sites": [["Ca", "16e", 0.071, 0.1903, 0.3041], ["Sb", "8d", 0.3724, 0.25, 0.125], ["S", "4a", 0, 0, 0]], "relaxed_in": "r²SCAN+rVV10", "starting_structure": "a calculated one from the Materials Project"}, "ground_state": {"method": "r²SCAN+rVV10", "program": "dft", "energy_above_hull_meV_per_atom": 68, "magnetic_order": "none"}, "notes_on_the_results": {"notes": ["Without the coupling, the valence edge at Γ has three levels within 375 meV. With it, the second pair of levels there lies 190 meV lower than the first, and the third 644 meV lower. The closest fit to one threefold level has a split-off energy of 432 meV. That doesn't count as a value, since levels so far apart may be unrelated, and fit by chance.", "Without the coupling, the conduction edge isn't a threefold level that lies clear of the other bands, so it gets no split-off energy.", "Spins at the valence edge: the band's two branches lie within 1 meV of each other. Near Γ they have no splitting that is linear in k, or one with a coefficient under 0.05 eV Å. The fit gives about 0.042, which is too small to be resolved here.", "Spins at the conduction edge: the band's two branches lie within 1 meV of each other. Near Γ they have no splitting that is linear in k, or one with a coefficient under 0.05 eV Å. The fit gives about 0.008, which is too small to be resolved here."]}, "run_times": {"this_property": ["r²SCAN single point, 2 runs (14 atoms): 9 s (3×3×3 k-mesh) and 13 s (5×5×5 k-mesh) on 4 vCPUs (AMD EPYC).", "r²SCAN single point with band energies, 2 runs (14 atoms, 3×3×3 k-mesh): 13 s (bands at 3 k-points) and 32 s (bands at 37 k-points) on 4 vCPUs (AMD EPYC).", "r²SCAN+SOC single point with band energies (14 atoms, 3×3×3 k-mesh, with a search for the band edges over many further k-points): 45 s on 16 vCPUs (AMD EPYC).", "Together these used 16 vCPU-minutes."]}}